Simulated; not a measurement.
{"material": "amorphous Hf₀.₆La₀.₄O₁.₈ on Ge", "family": "amorphous insulators on silicon, germanium and other cubic channels", "design": {"channel": "Ge", "host": "Hf", "guest": "La", "share": 0.4, "nitrogen": 0}, "what": "one periodic stack of amorphous Hf₀.₆La₀.₄O₁.₈ and Ge(001), with two interfaces", "formula": "Hf24La16Ge88O88", "method": "A stack is periodic, with two abrupt interfaces on Ge(001), and has no native oxide, interlayer, hydrogen or fixed charge. The insulator has just enough extra anions to take the electrons of the faces' cut bonds. The insulator was melted and quenched between the faces by the learned potential PET-MAD, with every mass set to 25 u, under restraints that keep the channel whole, its back bonds free of anions, the anions apart and the film unpolarised. Then r²SCAN relaxed it for up to about eight steps at one k-point, with the channel's inner planes held, and lined up the two sides by the potentials at their atoms. The insulator's edges are medians over 6 cells of the glass alone, which PET-MAD quenched and r²SCAN relaxed. They are from PBE0 with 1/ε∞ of exact exchange, in one snapshot of PET-MAD's zero-point and 300 K vibrations. The channel's edges are HSE06's at r²SCAN's lattice, with the valence edge raised as spin–orbit coupling raises r²SCAN's. The code is our DFT code, but for the channel's lattice and spin–orbit shift and the glass's ε∞, which are VASP's.", "check_against_measurements": {"summary": "This method failed its check, against internal photoemission from one group on 12 channels and photoemission from seven groups on silicon. Between channels, a change in the insulator's conduction edge over the channel's valence edge was 0.68 eV off (root mean square), where 0.5 was allowed and predicting no change gives 0.70. A change of insulator was 0.69 eV off for electrons, against 0.64, and 0.87 for holes, against 0.92. Without silica, both were about twice as far off as predicting no change. Against internal photoemission, the conduction edges of insulators other than silica lay 0.5 eV too low on silicon, on average, and 0.5 eV too high on germanium. Barriers for holes were 0.7 eV too high on average, and Al₂O₃'s and HfO₂'s on silicon 0.9 to 2.3 eV too high. Nine of the alloy channels weren't compared, SiGe among them. The channel's gap, which the barrier for electrons subtracts, is unchecked, as are the density, the permittivity and the bonds.", "properties": {}}, "caveats": ["The potential feels no long-range field, and it sets where the ions near the interface end up, and so the interface's dipole. Melting eight pairs again in r²SCAN moved their mean barriers by up to 0.7 eV, and the standard errors leave that out.", "A stack has a gap if r²SCAN gives it over 0.3 eV at its one k-point. The others are averaged in, and the mean is unsound if they are the majority.", "By our own rule, a cell is partly crystallised if its cations' strongest Bragg peak is over half a perfect crystal's. Glassy ones have 0.15 to 0.4 of it, and some lie between.", "The hybrid's gaps of these glasses can miss those of real films by about 2 eV either way. Silica's is 9.9 eV against a measured 8.9 (Afanas'ev and Stesmans, 2000)."], "against_photoemission": "This very pair wasn't compared. In the check's Hf₂La₂O₇ on Ge, the insulator's conduction edge over the channel's valence edge is 0.71 eV above one group's measured value, and the barrier for holes is 0.65 eV below what follows from that group's gap of the insulator. This design may miss by another amount.", "this_stack": {"electron_barrier_ev": 2.512, "hole_barrier_ev": 2.705, "r2scan_gap_at_one_k_point_ev": 0.841}, "mean_of_all_stacks": {"electron_barrier_ev": 2.794, "hole_barrier_ev": 2.423, "percent_with_a_gap": 70.0}, "partly_crystallised": false, "strongest_bragg_peak_of_the_cations": 0.184, "mean_atom_of_the_channel_faces": {"bonds_to_insulator_anions": 2.062, "bonds_to_insulator_cations": 0.0, "bonds_along_the_face": 0.0, "share_with_under_four_bonds": 0.0}, "largest_force_left_ev_angstrom": 0.389, "quench_ps": 13.8, "structure_from_learned_potential": {"lattice_angstrom": [[11.361, 0.0, 0.0], [0.0, 11.361, 0.0], [0.0, 0.0, 30.69]], "sites_fractional": [["Ge", 0.9874, 0.9691, 0.4681], ["Ge", 0.262, 0.2629, 0.4623], ["Ge", 0.017, 0.4896, 0.4688], ["Ge", 0.2224, 0.7318, 0.4689], ["Ge", 0.5206, 0.0188, 0.464], ["Ge", 0.7225, 0.2282, 0.4606], ["Ge", 0.484, 0.4737, 0.4599], ["Ge", 0.7726, 0.773, 0.4621], ["Ge", 0.125, 0.3711, 0.4157], ["Ge", 0.3763, 0.1212, 0.4175], ["Ge", 0.1209, 0.8668, 0.4177], ["Ge", 0.372, 0.6297, 0.4214], ["Ge", 0.6202, 0.3646, 0.4126], ["Ge", 0.8769, 0.1169, 0.4216], ["Ge", 0.6306, 0.8811, 0.4169], ["Ge", 0.8772, 0.6149, 0.4219], ["Ge", 0.9962, 0.2446, 0.3724], ["Ge", 0.2472, 0.9967, 0.3725], ["Ge", 0.9962, 0.7423, 0.3716], ["Ge", 0.2518, 0.5027, 0.3717], ["Ge", 0.4924, 0.245, 0.3684], ["Ge", 0.7542, 0.0025, 0.3705], ["Ge", 0.5007, 0.7515, 0.3732], ["Ge", 0.7495, 0.4991, 0.3722], ["Ge", 0.125, 0.125, 0.3239], ["Ge", 0.375, 0.375, 0.3239], ["Ge", 0.125, 0.625, 0.3239], ["Ge", 0.375, 0.875, 0.3239], ["Ge", 0.625, 0.125, 0.3239], ["Ge", 0.875, 0.375, 0.3239], ["Ge", 0.625, 0.625, 0.3239], ["Ge", 0.875, 0.875, 0.3239], ["Ge", 0.0, 0.0, 0.2776], ["Ge", 0.25, 0.25, 0.2776], ["Ge", 0.0, 0.5, 0.2776], ["Ge", 0.25, 0.75, 0.2776], ["Ge", 0.5, 0.0, 0.2776], ["Ge", 0.75, 0.25, 0.2776], ["Ge", 0.5, 0.5, 0.2776], ["Ge", 0.75, 0.75, 0.2776], ["Ge", 0.125, 0.375, 0.2314], ["Ge", 0.375, 0.125, 0.2314], ["Ge", 0.125, 0.875, 0.2314], ["Ge", 0.375, 0.625, 0.2314], ["Ge", 0.625, 0.375, 0.2314], ["Ge", 0.875, 0.125, 0.2314], ["Ge", 0.625, 0.875, 0.2314], ["Ge", 0.875, 0.625, 0.2314], ["Ge", 0.0, 0.25, 0.1851], ["Ge", 0.25, 0.0, 0.1851], ["Ge", 0.0, 0.75, 0.1851], ["Ge", 0.25, 0.5, 0.1851], ["Ge", 0.5, 0.25, 0.1851], ["Ge", 0.75, 0.0, 0.1851], ["Ge", 0.5, 0.75, 0.1851], ["Ge", 0.75, 0.5, 0.1851], ["Ge", 0.125, 0.125, 0.1388], ["Ge", 0.375, 0.375, 0.1388], ["Ge", 0.125, 0.625, 0.1388], ["Ge", 0.375, 0.875, 0.1388], ["Ge", 0.625, 0.125, 0.1388], ["Ge", 0.875, 0.375, 0.1388], ["Ge", 0.625, 0.625, 0.1388], ["Ge", 0.875, 0.875, 0.1388], ["Ge", 0.006, 0.9999, 0.0929], ["Ge", 0.2521, 0.2442, 0.0914], ["Ge", 0.0047, 0.4971, 0.0894], ["Ge", 0.2565, 0.7436, 0.0929], ["Ge", 0.5101, 0.993, 0.089], ["Ge", 0.7521, 0.2477, 0.0933], ["Ge", 0.5058, 0.497, 0.0959], ["Ge", 0.7536, 0.7477, 0.0896], ["Ge", 0.1255, 0.3639, 0.0424], ["Ge", 0.392, 0.1309, 0.0455], ["Ge", 0.1349, 0.8723, 0.0495], ["Ge", 0.3874, 0.6184, 0.0489], ["Ge", 0.6567, 0.4041, 0.0521], ["Ge", 0.886, 0.1309, 0.0474], ["Ge", 0.6332, 0.8632, 0.0375], ["Ge", 0.8907, 0.6334, 0.0422], ["Ge", 0.9668, 0.2758, 0.9917], ["Ge", 0.2664, 0.9898, 0.0047], ["Ge", 0.009, 0.7753, 0.996], ["Ge", 0.2834, 0.4704, 0.0064], ["Ge", 0.5191, 0.2917, 0.0086], ["Ge", 0.7926, 0.9836, 0.0012], ["Ge", 0.523, 0.7011, 0.9936], ["Ge", 0.7736, 0.5275, 0.9881], ["O", 0.8282, 0.4888, 0.6696], ["O", 0.5777, 0.0924, 0.7684], ["O", 0.6401, 0.825, 0.9011], ["O", 0.1473, 0.1191, 0.5966], ["O", 0.8353, 0.4555, 0.8165], ["O", 0.318, 0.9867, 0.8824], ["Hf", 0.3876, 0.6301, 0.8259], ["O", 0.9849, 0.6723, 0.8723], ["O", 0.2186, 0.6632, 0.8213], ["Hf", 0.9538, 0.3396, 0.6694], ["Hf", 0.4468, 0.8776, 0.9098], ["O", 0.5673, 0.9296, 0.7109], ["Hf", 0.9568, 0.0633, 0.8144], ["O", 0.9452, 0.1929, 0.5589], ["O", 0.2381, 0.4813, 0.703], ["O", 0.5564, 0.149, 0.6584], ["La", 0.1774, 0.0336, 0.6678], ["O", 0.6574, 0.7238, 0.6691], ["O", 0.7199, 0.5481, 0.5912], ["O", 0.5976, 0.266, 0.9582], ["Hf", 0.9567, 0.8626, 0.7114], ["O", 0.91, 0.8945, 0.9769], ["O", 0.6132, 0.5682, 0.9807], ["Hf", 0.6325, 0.759, 0.8382], ["O", 0.0585, 0.9936, 0.5178], ["O", 0.0206, 0.4318, 0.5229], ["O", 0.5667, 0.5938, 0.8464], ["O", 0.3469, 0.515, 0.8777], ["O", 0.0022, 0.6815, 0.7701], ["La", 0.9268, 0.994, 0.5848], ["O", 0.091, 0.1093, 0.8625], ["O", 0.2169, 0.2252, 0.5163], ["O", 0.3739, 0.3693, 0.4802], ["O", 0.924, 0.2354, 0.8352], ["O", 0.0134, 0.3806, 0.6105], ["Hf", 0.8544, 0.5416, 0.8759], ["O", 0.9866, 0.4028, 0.7315], ["O", 0.4071, 0.6962, 0.7658], ["O", 0.7327, 0.4007, 0.8959], ["O", 0.0898, 0.2275, 0.6832], ["O", 0.44, 0.956, 0.5052], ["La", 0.5236, 0.135, 0.8393], ["O", 0.6616, 0.9473, 0.8297], ["Hf", 0.3937, 0.788, 0.6215], ["Hf", 0.6129, 0.6236, 0.5496], ["O", 0.1187, 0.6111, 0.481], ["O", 0.7594, 0.0641, 0.9524], ["O", 0.9506, 0.2236, 0.9353], ["Hf", 0.8305, 0.6487, 0.6338], ["O", 0.7912, 0.945, 0.702], ["La", 0.0676, 0.9604, 0.9125], ["O", 0.3983, 0.3744, 0.9809], ["Hf", 0.6852, 0.8954, 0.6506], ["O", 0.0942, 0.7701, 0.9481], ["Hf", 0.3136, 0.3514, 0.8466], ["Hf", 0.7731, 0.2911, 0.8039], ["O", 0.1324, 0.8616, 0.7229], ["Hf", 0.7563, 0.2537, 0.9283], ["La", 0.8441, 0.5474, 0.7449], ["La", 0.6412, 0.3558, 0.6635], ["O", 0.3345, 0.198, 0.8124], ["O", 0.5232, 0.9229, 0.6207], ["Hf", 0.7213, 0.9824, 0.893], ["O", 0.2696, 0.9046, 0.612], ["Hf", 0.1013, 0.2667, 0.5687], ["O", 0.8891, 0.9045, 0.7769], ["La", 0.1543, 0.5981, 0.9], ["O", 0.8038, 0.1164, 0.7821], ["Hf", 0.5706, 0.0996, 0.5976], ["La", 0.3524, 0.159, 0.9326], ["La", 0.2061, 0.675, 0.7413], ["La", 0.2414, 0.0086, 0.8053], ["Hf", 0.4849, 0.101, 0.7151], ["O", 0.8731, 0.8719, 0.4889], ["O", 0.2341, 0.7742, 0.5234], ["O", 0.3984, 0.7383, 0.6828], ["O", 0.8141, 0.2595, 0.6482], ["O", 0.4488, 0.2905, 0.8854], ["O", 0.4138, 0.1368, 0.5717], ["O", 0.721, 0.358, 0.7458], ["O", 0.9695, 0.6408, 0.5972], ["O", 0.2099, 0.5383, 0.965], ["O", 0.9966, 0.4484, 0.8939], ["O", 0.2198, 0.2926, 0.902], ["Hf", 0.0554, 0.2864, 0.8761], ["O", 0.178, 0.0712, 0.9667], ["O", 0.9076, 0.7085, 0.6906], ["O", 0.9958, 0.9524, 0.6562], ["O", 0.084, 0.1034, 0.7725], ["O", 0.5872, 0.5499, 0.7307], ["O", 0.4454, 0.7925, 0.8504], ["O", 0.2721, 0.6386, 0.6178], ["O", 0.4624, 0.4329, 0.6304], ["O", 0.6187, 0.2701, 0.5853], ["O", 0.7317, 0.0289, 0.6036], ["O", 0.886, 0.9595, 0.87], ["La", 0.2662, 0.9971, 0.5433], ["O", 0.6502, 0.785, 0.771], ["Hf", 0.7058, 0.9635, 0.7617], ["O", 0.5364, 0.496, 0.515], ["La", 0.8194, 0.3485, 0.5681], ["O", 0.3195, 0.071, 0.7252], ["O", 0.3735, 0.9293, 0.9689], ["O", 0.3888, 0.4554, 0.7958], ["O", 0.8015, 0.8145, 0.6116], ["O", 0.6019, 0.3185, 0.8168], ["Hf", 0.5397, 0.4052, 0.7642], ["Hf", 0.5421, 0.723, 0.7213], ["Hf", 0.9593, 0.7744, 0.8206], ["O", 0.8136, 0.5898, 0.9377], ["O", 0.776, 0.3277, 0.4981], ["O", 0.4862, 0.2887, 0.7222], ["O", 0.6977, 0.7138, 0.5068], ["O", 0.5379, 0.0297, 0.9079], ["O", 0.7951, 0.6924, 0.8354], ["O", 0.4554, 0.7115, 0.9419], ["Hf", 0.303, 0.4843, 0.6434], ["O", 0.0812, 0.8996, 0.831], ["O", 0.1453, 0.3614, 0.8247], ["La", 0.1268, 0.6004, 0.5625], ["O", 0.4854, 0.7038, 0.5762], ["La", 0.1587, 0.3023, 0.748], ["La", 0.4287, 0.332, 0.5589], ["La", 0.5332, 0.4766, 0.911], ["O", 0.7182, 0.1614, 0.8742], ["O", 0.6189, 0.129, 0.488], ["O", 0.2399, 0.3965, 0.5907], ["O", 0.8319, 0.3677, 0.9813]]}, "structure_after_r2scan": {"lattice_angstrom": [[11.361, 0.0, 0.0], [0.0, 11.361, 0.0], [0.0, 0.0, 30.69]], "sites_fractional": [["Ge", 0.9793, 0.9703, 0.4656], ["Ge", 0.2555, 0.2669, 0.4596], ["Ge", 0.0155, 0.4946, 0.4648], ["Ge", 0.2192, 0.7359, 0.4657], ["Ge", 0.5164, 0.0242, 0.4646], ["Ge", 0.7185, 0.2341, 0.459], ["Ge", 0.4787, 0.4748, 0.4581], ["Ge", 0.7635, 0.7742, 0.4597], ["Ge", 0.1212, 0.3735, 0.413], ["Ge", 0.3724, 0.1224, 0.4174], ["Ge", 0.1165, 0.87, 0.4161], ["Ge", 0.3714, 0.6324, 0.4205], ["Ge", 0.6154, 0.3664, 0.4113], ["Ge", 0.8727, 0.1211, 0.4214], ["Ge", 0.6243, 0.8854, 0.4162], ["Ge", 0.8709, 0.6166, 0.4214], ["Ge", 0.9943, 0.2435, 0.3708], ["Ge", 0.2465, 0.9967, 0.3712], ["Ge", 0.9941, 0.7414, 0.3708], ["Ge", 0.2522, 0.5038, 0.3707], ["Ge", 0.4899, 0.2443, 0.3675], ["Ge", 0.7529, 0.0031, 0.37], ["Ge", 0.5001, 0.752, 0.3718], ["Ge", 0.7476, 0.4982, 0.371], ["Ge", 0.125, 0.125, 0.3239], ["Ge", 0.375, 0.375, 0.3239], ["Ge", 0.125, 0.625, 0.3239], ["Ge", 0.375, 0.875, 0.3239], ["Ge", 0.625, 0.125, 0.3239], ["Ge", 0.875, 0.375, 0.3239], ["Ge", 0.625, 0.625, 0.3239], ["Ge", 0.875, 0.875, 0.3239], ["Ge", 0.0, 0.0, 0.2776], ["Ge", 0.25, 0.25, 0.2776], ["Ge", 0.0, 0.5, 0.2776], ["Ge", 0.25, 0.75, 0.2776], ["Ge", 0.5, 0.0, 0.2776], ["Ge", 0.75, 0.25, 0.2776], ["Ge", 0.5, 0.5, 0.2776], ["Ge", 0.75, 0.75, 0.2776], ["Ge", 0.125, 0.375, 0.2314], ["Ge", 0.375, 0.125, 0.2314], ["Ge", 0.125, 0.875, 0.2314], ["Ge", 0.375, 0.625, 0.2314], ["Ge", 0.625, 0.375, 0.2314], ["Ge", 0.875, 0.125, 0.2314], ["Ge", 0.625, 0.875, 0.2314], ["Ge", 0.875, 0.625, 0.2314], ["Ge", 0.0, 0.25, 0.1851], ["Ge", 0.25, 0.0, 0.1851], ["Ge", 0.0, 0.75, 0.1851], ["Ge", 0.25, 0.5, 0.1851], ["Ge", 0.5, 0.25, 0.1851], ["Ge", 0.75, 0.0, 0.1851], ["Ge", 0.5, 0.75, 0.1851], ["Ge", 0.75, 0.5, 0.1851], ["Ge", 0.125, 0.125, 0.1388], ["Ge", 0.375, 0.375, 0.1388], ["Ge", 0.125, 0.625, 0.1388], ["Ge", 0.375, 0.875, 0.1388], ["Ge", 0.625, 0.125, 0.1388], ["Ge", 0.875, 0.375, 0.1388], ["Ge", 0.625, 0.625, 0.1388], ["Ge", 0.875, 0.875, 0.1388], ["Ge", 0.0042, 0.0025, 0.0924], ["Ge", 0.2496, 0.2461, 0.0918], ["Ge", 0.0021, 0.4991, 0.0898], ["Ge", 0.2529, 0.7471, 0.0929], ["Ge", 0.5067, 0.9954, 0.0895], ["Ge", 0.7492, 0.2512, 0.093], ["Ge", 0.5028, 0.5001, 0.0955], ["Ge", 0.7519, 0.7495, 0.0898], ["Ge", 0.1225, 0.3665, 0.0425], ["Ge", 0.3901, 0.1357, 0.0459], ["Ge", 0.1343, 0.8774, 0.0481], ["Ge", 0.381, 0.6206, 0.0486], ["Ge", 0.653, 0.4074, 0.051], ["Ge", 0.8803, 0.1324, 0.0465], ["Ge", 0.6285, 0.8651, 0.0379], ["Ge", 0.8884, 0.6359, 0.042], ["Ge", 0.9598, 0.2792, 0.9917], ["Ge", 0.2654, 0.9995, 0.0047], ["Ge", 0.0045, 0.7809, 0.9958], ["Ge", 0.2764, 0.4744, 0.0053], ["Ge", 0.5128, 0.297, 0.0089], ["Ge", 0.7864, 0.9843, 0.0015], ["Ge", 0.516, 0.7059, 0.9941], ["Ge", 0.7694, 0.5359, 0.9876], ["O", 0.8202, 0.5029, 0.6664], ["O", 0.5609, 0.0983, 0.7653], ["O", 0.6241, 0.8344, 0.8994], ["O", 0.1226, 0.1322, 0.593], ["O", 0.8234, 0.4793, 0.8118], ["O", 0.2848, 0.9729, 0.8866], ["Hf", 0.3739, 0.6368, 0.8232], ["O", 0.9751, 0.6767, 0.8679], ["O", 0.2045, 0.6653, 0.8174], ["Hf", 0.9259, 0.348, 0.6679], ["Hf", 0.4321, 0.8836, 0.909], ["O", 0.5495, 0.9381, 0.7078], ["Hf", 0.9419, 0.0738, 0.8129], ["O", 0.9224, 0.2033, 0.5529], ["O", 0.1993, 0.4948, 0.701], ["O", 0.5323, 0.161, 0.6549], ["La", 0.1579, 0.0482, 0.6654], ["O", 0.6438, 0.7335, 0.6678], ["O", 0.6989, 0.5583, 0.5896], ["O", 0.5884, 0.2656, 0.9588], ["Hf", 0.9417, 0.873, 0.7103], ["O", 0.9033, 0.8965, 0.9776], ["O", 0.6086, 0.5772, 0.9808], ["Hf", 0.616, 0.7713, 0.836], ["O", 0.0443, 0.9982, 0.516], ["O", 0.013, 0.4383, 0.519], ["O", 0.5544, 0.6026, 0.8435], ["O", 0.3343, 0.5234, 0.8757], ["O", 0.9772, 0.7066, 0.7656], ["La", 0.9092, 0.009, 0.5831], ["O", 0.0711, 0.1159, 0.8612], ["O", 0.2035, 0.2345, 0.5131], ["O", 0.3686, 0.3708, 0.4771], ["O", 0.9208, 0.2526, 0.8284], ["O", 0.9856, 0.3827, 0.6075], ["Hf", 0.8422, 0.5509, 0.8734], ["O", 0.9367, 0.3859, 0.7371], ["O", 0.3916, 0.7072, 0.7635], ["O", 0.7208, 0.4106, 0.8977], ["O", 0.0684, 0.2431, 0.6819], ["O", 0.4369, 0.9699, 0.5078], ["La", 0.5404, 0.1579, 0.8365], ["O", 0.6534, 0.9589, 0.8281], ["Hf", 0.3745, 0.7989, 0.619], ["Hf", 0.595, 0.6348, 0.5473], ["O", 0.1209, 0.6117, 0.477], ["O", 0.7473, 0.0615, 0.9531], ["O", 0.9445, 0.2316, 0.9352], ["Hf", 0.8152, 0.6614, 0.6291], ["O", 0.7747, 0.9527, 0.6997], ["La", 0.0758, 0.9629, 0.9099], ["O", 0.392, 0.3776, 0.981], ["Hf", 0.6674, 0.9055, 0.6481], ["O", 0.0833, 0.7691, 0.9468], ["Hf", 0.3069, 0.3557, 0.8456], ["Hf", 0.7926, 0.3157, 0.7861], ["O", 0.1186, 0.8772, 0.7201], ["Hf", 0.7481, 0.2631, 0.9291], ["La", 0.8161, 0.5763, 0.7395], ["La", 0.6169, 0.3698, 0.6598], ["O", 0.3328, 0.1958, 0.8166], ["O", 0.5049, 0.932, 0.6181], ["Hf", 0.7161, 0.9855, 0.8923], ["O", 0.2514, 0.917, 0.6095], ["Hf", 0.0773, 0.2799, 0.5639], ["O", 0.8734, 0.92, 0.7749], ["La", 0.1406, 0.5992, 0.8981], ["O", 0.7901, 0.131, 0.7781], ["Hf", 0.5505, 0.1089, 0.5946], ["La", 0.3509, 0.1659, 0.93], ["La", 0.1889, 0.6907, 0.7395], ["La", 0.23, 0.0179, 0.8018], ["Hf", 0.4676, 0.1146, 0.7126], ["O", 0.8659, 0.8719, 0.4851], ["O", 0.2242, 0.7834, 0.5198], ["O", 0.3808, 0.7496, 0.6801], ["O", 0.7913, 0.2675, 0.6452], ["O", 0.4494, 0.3074, 0.8832], ["O", 0.3917, 0.1499, 0.5706], ["O", 0.7041, 0.3787, 0.7334], ["O", 0.9502, 0.6503, 0.591], ["O", 0.2053, 0.538, 0.9626], ["O", 0.9832, 0.4541, 0.891], ["O", 0.2119, 0.2939, 0.8998], ["Hf", 0.045, 0.2927, 0.8744], ["O", 0.1765, 0.0784, 0.9664], ["O", 0.8949, 0.7217, 0.6854], ["O", 0.9781, 0.9647, 0.6547], ["O", 0.0704, 0.1123, 0.7711], ["O", 0.5746, 0.5668, 0.7304], ["O", 0.4291, 0.7977, 0.8492], ["O", 0.2508, 0.6493, 0.6159], ["O", 0.4308, 0.4413, 0.63], ["O", 0.5959, 0.2812, 0.5817], ["O", 0.7126, 0.0412, 0.6024], ["O", 0.8765, 0.9548, 0.8668], ["La", 0.2505, 0.0098, 0.5413], ["O", 0.6372, 0.7963, 0.7687], ["Hf", 0.6916, 0.9745, 0.7591], ["O", 0.5226, 0.5032, 0.5138], ["La", 0.7959, 0.3585, 0.5654], ["O", 0.3024, 0.0854, 0.723], ["O", 0.3754, 0.9393, 0.97], ["O", 0.3834, 0.4579, 0.795], ["O", 0.7806, 0.8251, 0.6073], ["O", 0.6257, 0.3302, 0.809], ["Hf", 0.5345, 0.4179, 0.7626], ["Hf", 0.5246, 0.7396, 0.7189], ["Hf", 0.9404, 0.7902, 0.8204], ["O", 0.8105, 0.5975, 0.9373], ["O", 0.7642, 0.3445, 0.494], ["O", 0.4746, 0.3009, 0.7215], ["O", 0.684, 0.7206, 0.5045], ["O", 0.5174, 0.0389, 0.902], ["O", 0.7785, 0.7077, 0.8369], ["O", 0.4483, 0.7182, 0.9425], ["Hf", 0.2719, 0.4944, 0.6419], ["O", 0.0716, 0.9073, 0.8273], ["O", 0.1385, 0.3697, 0.8242], ["La", 0.1124, 0.6144, 0.5584], ["O", 0.4662, 0.7125, 0.574], ["La", 0.1291, 0.315, 0.7476], ["La", 0.4042, 0.3443, 0.558], ["La", 0.5229, 0.4917, 0.91], ["O", 0.7219, 0.1619, 0.8775], ["O", 0.6177, 0.1341, 0.4868], ["O", 0.2127, 0.4113, 0.5881], ["O", 0.8284, 0.3744, 0.9819]]}, "definitions": "The barrier for holes is the channel's valence edge less the insulator's, and that for electrons is the insulator's conduction edge less the channel's. By our own rule, the glass's valence edge passes over one filled level for every 20 anions, which in oxides usually puts it 0.2 to 0.7 eV under the highest, and with nitrogen can put it further. Its conduction edge passes over up to as many empty levels that are spread over fewer than ten atoms.", "run_times": ["r²SCAN and HSE06 on the channel's crystal in our DFT code (8 atoms): 44 s on 16 vCPUs (Intel Xeon).", "melt, quench and vibrations of the glass with PET-MAD, 6 runs (98 atoms): 1,473 to 1,861 s each on 4 vCPUs (AMD EPYC).", "r²SCAN relaxation of the glass in our DFT code, 6 runs (98 atoms): 194 to 507 s each on 16 vCPUs (AMD EPYC, Intel Xeon).", "levels of the glass in our DFT code, once with HSE06 and twice with dielectric-dependent PBE0, 6 runs (98 atoms): 481 to 1,260 s each on 16 vCPUs (AMD EPYC, Intel Xeon).", "melt and quench of the insulator on the channel with PET-MAD, 10 runs (216 atoms): 519 to 1,538 s each on 16 vCPUs (AMD EPYC, Intel Xeon).", "r²SCAN relaxation of the stack in our DFT code, 10 runs (216 atoms): 278 to 706 s each on 16 vCPUs (AMD EPYC, Intel Xeon)."]}